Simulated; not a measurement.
{"formula": "YB4", "space_group": "P4/mbm", "property": "relaxed structure and ground state", "method": {"name": "rVV10", "program": "VASP 6.6.1", "in_general": "The crystal is relaxed with density functional theory in VASP, a plane-wave PAW code, using rVV10, a nonlocal van der Waals functional, with spin. DFT starts from a learned potential's guess (PET-MAD or PET-OMat) where that lies near the starting structure, and from the starting structure too where the guess goes far. A few collinear magnetic orders are tried wherever a moment survives, and the relaxation keeps the starting symmetry unless such an order lowers it. All this is at 0 K, for perfectly ordered crystals, without zero-point energy, spin–orbit coupling or a Hubbard U. VASP gives the energies, forces and stresses, and our own optimiser moves the atoms and the cell, with the stress corrected for the finite cutoff."}, "values": {"volume_Å3_per_atom": 10.2, "density_g_per_cm3": 4.3, "formation_energy_eV_per_atom": -0.574, "band_gap_eV": 0.0, "magnetic_order": "none"}, "structure": {"cell": {"a": 7.113, "c": 4.034}, "sites": [["Y", "4g", 0.1816, 0.6816, 0], ["B", "4e", 0, 0, 0.2032], ["B", "4h", 0.4128, 0.9128, 0.5], ["B", "8j", 0.0384, 0.1759, 0.5]], "relaxed_in": "rVV10", "starting_structure": "a calculated one from the Materials Project", "before_relaxation": {"space_group": "P4/mbm", "cell": {"a": 7.104, "c": 4.019}, "sites": [["Y", "4g", 0.1823, 0.6823, 0], ["B", "4e", 0, 0, 0.203], ["B", "4h", 0.4128, 0.9128, 0.5], ["B", "8j", 0.0383, 0.1758, 0.5]]}}, "notes_on_the_results": {"notes": ["Relaxed YB₄: space group P4/mbm, 20 atoms in the primitive cell, 10.20 Å³ per atom, 4.30 g/cm³", "Neighbours: Y has 18 B at 2.73 to 3.08 Å and 5 Y (1 at 3.65 and 4 at 3.69 Å). B1 has 5 B (1 at 1.64 and 4 at 1.75 Å) and 4 Y at 2.73 Å. B2 has 3 B (2 at 1.72 and 1 at 1.75 Å) and 6 Y (4 at 2.86 and 2 at 3.08 Å). B3 has 5 B (1 at 1.72, 2 at 1.75 and 2 at 1.81 Å) and 4 Y (2 at 2.75 and 2 at 2.84 Å).", "Formation energy: −0.574 eV per atom, from hcp Y (space group P6_3/mmc) and α-rhombohedral B (space group R-3m).", "Magnetism: no moments survive from a start with parallel spins.", "Band gap (rVV10): none, so it is a metal. Its electrons could fill whole bands, but these overlap the next by at least 0.79 eV. The density of states at the Fermi level, averaged over about 0.1 eV, is 0.11 per eV per atom."]}, "run_times": {"this_calculation": ["VASP, rVV10 single point, 2 runs (20 atoms): 54 s (24 k-points, spin-polarised, light settings) and 1.8 min (216 k-points) on 32 vCPUs (AMD EPYC).", "The learned potential PET-OMat, finite-difference Hessian to precondition DFT's relaxation, 2 runs (20 atoms): 9 to 10 s each on 4 vCPUs (Intel Xeon).", "VASP, rVV10 relaxation, 2 runs (20 atoms): 3.0 min (80 k-points, 4 steps) and 4.7 min (216 k-points, 3 steps) on 32 vCPUs.", "VASP, rVV10 single point with band energies (20 atoms, 216 k-points, bands at 69 k-points): 3.3 min on 32 vCPUs (AMD EPYC).", "Together these used 7.3 vCPU-hours."]}}